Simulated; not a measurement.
{"formula": "La2Co3RuAs4", "space_group": "P-4m2", "property": "orbital make-up of the electronic states", "method": {"name": "r²SCAN, with Löwdin's projections of the states", "program": "our DFT code", "known_error": "In our tests on 61 crystals, our DFT code and VASP agreed within 0.05 eV on a centre and 1 point on a share nine times in ten, but another choice of orbitals often changes a share by 10 to 60% of itself, and typically moves a centre by 0.1 eV, or by 0.3 for an early metal's d and 0.7 for a metal's p."}, "notes": ["Our DFT code projects the states on free atoms' orbitals, made orthogonal by Löwdin's method, and our own script averages over energy, so counts and shares are approximate.", "A shell's centre is the mean energy of the middle 80% of its filled states, over all its element's atoms, and its marks are the means around their 10% and 90% points. Its count includes its share of the bonds, so a formally empty shell has one too.", "Energies are from the Fermi level, and states are counted down to −12 eV, or −17 for La 5d, As 4s and As 4p. A shell may have gaps between its marks, so its centre is a mean and needn't be a level. Weight in a distant band can pull a mark far out, and the centre too.", "Densities of states are of both spins, and are converged to about 5%, except beside narrow peaks and in dips. Those at the Fermi level are averaged over about 0.1 eV, so beside a steep edge they take in its tail.", "The rest of the states lies in shells that aren't named, such as most elements' outer s, or in no orbital, as between the atoms. Most metals' empty p shells aren't projected on, so their neighbours' counts and shares take in part of that weight.", "The d shell of La is wide enough to take in part of the neighbours' states, so its weight in the filled states and at the Fermi level can be too high.", "The f shell of La is empty in the free atom, so its count is mixed in from other states, and its weight in the filled states and at the Fermi level depends much on the projection.", "The remaining notes are on the crystal's structure and ground state.", "r²SCAN puts the magnetic metals Cr, Fe and Co too low in energy beside many of their compounds, so one that has been made can seem unstable, most of all where that element is among its competing phases.", "r²SCAN can give a metal moments that are too large, or that the real one lacks, and can choose the wrong order."], "structure": {"cell": {"a": 4.212, "c": 9.582}, "sites": [["La", "2g", 0, 0.5, 0.2587], ["Co", "1a", 0, 0, 0], ["Co", "2g", 0, 0.5, 0.6099], ["Ru", "1b", 0.5, 0.5, 0], ["As", "1c", 0.5, 0.5, 0.5], ["As", "1d", 0, 0, 0.5], ["As", "2g", 0, 0.5, 0.8627]], "relaxed_in": "r²SCAN", "starting_structure": "a calculated one from the Alexandria database"}, "values": {"filled_shells": {"La 5d": {"electrons_per_atom": 2.3, "centre_eV": null, "lower_mark_eV": null, "upper_mark_eV": -0.5}, "La 4f": {"electrons_per_atom": 0.2, "centre_eV": -1.92, "lower_mark_eV": -5.4, "upper_mark_eV": -0.4}, "Co 3d": {"electrons_per_atom": 8.0, "centre_eV": -1.69, "lower_mark_eV": -3.8, "upper_mark_eV": -0.7}, "Ru 4d": {"electrons_per_atom": 7.5, "centre_eV": -2.41, "lower_mark_eV": -4.9, "upper_mark_eV": -0.8}, "As 4s": {"electrons_per_atom": 1.5, "centre_eV": -11.74, "lower_mark_eV": -12.8, "upper_mark_eV": -7.8}, "As 4p": {"electrons_per_atom": 3.6, "centre_eV": -4.18, "lower_mark_eV": -6.5, "upper_mark_eV": -1.6}}, "states_at_the_fermi_level_per_eV_per_atom": 0.52, "mean_states_per_eV_per_atom_in_ranges_from_the_fermi_level": {"−1.5 to 0 eV": 1.21, "−0.3 to 0 eV": 0.45, "0 to 0.3 eV": 0.5, "0 to 1.5 eV": 0.51}, "shares_at_the_fermi_level_percent": {"Co 3d": 37, "La 5d": 20, "As 4p": 17, "Ru 4d": 16, "La 4f": 3, "As 4s": 2, "the rest": 5}, "states_at_the_fermi_level_per_eV_per_atom_of_its_element": {"La 5d": 0.52, "La 4f": 0.09, "Co 3d": 0.64, "Ru 4d": 0.82, "As 4s": 0.021, "As 4p": 0.22}}, "ground_state": {"method": "r²SCAN", "program": "our DFT code", "energy_above_hull_meV_per_atom": 116, "magnetic_order": "antiferromagnetic"}, "notes_on_the_results": {"notes": ["Part of La 5d lies far down, among the s bands, which pull its lower mark down to −9.8 eV, and can pull its centre too, which comes out at −3.12 eV, so neither is given as a value.", "Within 1.5 eV of the Fermi level the density of states, per eV and atom and averaged over about 0.1 eV, is highest (2.53) at −1.45 eV. It stays above half of that from −1.93 to −0.78 eV, which reaches beyond those 1.5 eV. Within 1.5 eV of the Fermi level it is lowest (0.31) at +0.65 eV."]}, "run_times": {"this_property": ["Our DFT code, r²SCAN single point with density of states (20 atoms, 180 k-points, 896-point k-mesh for the density of states, spin-polarised): 3.8 min on 16 vCPUs (AMD EPYC)."]}}